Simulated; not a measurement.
{"formula": "MnCoPtAl", "space_group": "F-43m", "property": "magnetic ground state among collinear orders", "method": {"name": "r²SCAN", "program": "dft", "known_error": "On metals of V to Ni other than oxides and halides in our tests, it told rightly whether a magnet has a net moment or is an antiferromagnet in 82 of 96, made strong magnets' net moments 14% too large on average, and gave moments to 13 of 22 that have no magnetic order. Its competing phases and elements may have used any of our builds. Put on one zero, their energies agreed within 0.13 meV per atom in nine of ten, but about one magnetic run in fifty ended in another state."}, "notes": ["The moments are spins alone, and a site's is that within a sphere whose radius is about 0.4 of its atom's shortest bond.", "The values with spin–orbit coupling rest on a further run, with no atom moved and the spins started along c. All the others leave it out.", "The polarisation is averaged over about 0.1 eV.", "Moments that are too large can reverse the polarisation's sign, as they do in iron.", "In our tests r²SCAN made most magnetic metals' net moments too large, a few by over half. A weak moment can be several times too large, and even a large one may not be real."], "caution": "Some of these results are doubtful; see the notes after them.", "structure": {"cell": {"a": 5.96}, "sites": [["Mn", "4a", 0, 0, 0], ["Co", "4c", 0.25, 0.25, 0.25], ["Pt", "4d", 0.75, 0.75, 0.75], ["Al", "4b", 0.5, 0.5, 0.5]], "relaxed_in": "r²SCAN", "starting_structure": "a calculated one from the Open Quantum Materials Database"}, "values": {"magnetic_order": "ferromagnetic", "kind_of_order_is_decided_in_this_method": true, "net_moment_μB_per_formula_unit": 5.02, "magnetisation_T": 1.1, "site_moments_μB": {"Mn": 3.58, "Co": 1.48, "Pt": 0.25, "Al": -0.08}, "spin_polarisation_at_fermi_level_percent": 74, "with_spin_orbit": {"sizes_of_spin_moments_μB": {"Mn": 3.58, "Co": 1.49, "Pt": 0.24}, "net_spin_moment_μB_per_formula_unit": 5.02}, "without_it_on_the_same_k_points": {"sizes_of_spin_moments_μB": {"Mn": 3.58, "Co": 1.48, "Pt": 0.25}, "net_spin_moment_μB_per_formula_unit": 5.02}, "list_of_orders": [{"order": "parallel spins", "energy_meV_per_magnetic_atom": 0}, {"order": "spins opposed in 1/4 of the Co–Mn pairs at 2.58 Å, none of the Mn–Mn pairs at 4.21 Å and half of the Co–Co pairs at 4.21 Å", "energy_meV_per_magnetic_atom": 83}, {"order": "spins opposed in 1/4 of the Co–Mn pairs at 2.58 Å, half of the Mn–Mn pairs at 4.21 Å and none of the Co–Co pairs at 4.21 Å", "energy_meV_per_magnetic_atom": 128}, {"order": "Co opposed to Mn (spins opposed in all of the Co–Mn pairs at 2.58 Å, none of the Mn–Mn pairs at 4.21 Å and none of the Co–Co pairs at 4.21 Å)", "energy_meV_per_magnetic_atom": 368}]}, "ground_state": {"method": "r²SCAN", "program": "dft", "energy_above_hull_meV_per_atom": 0}, "notes_on_the_results": {"notes": ["By their coarse meshes of k-points, the list's energies can be several meV off.", "This is the lowest state found from nine collinear starts. The list's distances and energies, per Mn or Co atom, are from rougher runs with fewer k-points, on the structure relaxed from parallel spins. With the two compared states relaxed and with the full k-points, the best other state of short period (spins opposed in half of the Co–Mn pairs at 2.58 Å, 2/3 of Mn–Mn at 4.21 Å and 2/3 of Co–Co at 4.21 Å) lies 186 meV per Mn or Co atom higher. An order that turns over less often, as with two layers up and two down, or unevenly, as with one spin in four, lies closer to parallel spins, at +80 meV per Mn or Co atom with the full k-points, but isn't counted as the best other state. At least one more order whose period is longer than the shortest in its direction lies closer too, and isn't counted either. The list leaves out further states, from +148 up.", "It isn't a half-metal: the minority spin has a gap of 0.94 eV, but the Fermi level lies 0.08 eV below it."]}}